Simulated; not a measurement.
{"formula": "BN", "space_group": "F-43m", "property": "a dopant's or impurity's charge states, levels and formation energy", "of": {"defect": "interstitial Cu"}, "series": ["Guests between the atoms in BN (F-43m)", "Cu between the atoms in different crystals"], "results": {"r²SCAN": {"method": {"name": "r²SCAN supercell at one k-point, searched from several starting structures in PBEsol, corrected for its size, and set against HSE06's band edges, with the energies of the states that are stable or nearly so from a larger supercell of 280 atoms", "program": "VASP 6.6.1 for the supercells and the alignment of the band edges, and our DFT code for the host's permittivities, gap in HSE06 and competing phases, with our own scripts for the search, the relaxations and the size correction", "known_error": "As it's run here, against 10 measured levels of interstitials (all in Si or Ge), this method was 0.08 eV off on average, or 7% of the gap (18% at worst), where guessing mid-gap is 27% off. Any that it didn't find in the gap (2) count as at its edge. That passed our mark. The tests of the method as it's run here weren't blind: the calculation, and our rules for which values count, were refined after results on those cases had been seen, though nothing was fitted to them. Formation energies were checked only for 8 interstitial 3d metals in Si, and were 0.43 eV (16%) from measured ones on average, and mostly too low.", "formation_energies": "They are VASP's, all lowered by 0.20 eV, which is our DFT code's difference from it on single points at a charge of +1, each with its own elements. That is because VASP's PAW files here are lighter."}, "values": {"host_band_gap_in_HSE06_eV": 5.79, "transition_levels": [{"charges": "+2/+1", "above_valence_band_eV": 0.4, "below_conduction_band_eV": 5.39}, {"charges": "+1/-1", "above_valence_band_eV": 4.15, "below_conduction_band_eV": 1.64}], "formation_energy_with_fermi_level_at_valence_band_top_eV": {"+3": 10.35, "+2": 10.14, "+1": 10.54, "0": 15.22, "-1": 18.83}, "formation_energy_with_fermi_level_in_mid_gap_eV": 13.43, "growth_for_these_energies": {"favours_the_defect": "most", "chemical_potentials_from_elements_at_0_K_eV": {"Cu": 0.0}, "in_equilibrium_with": ["elemental Cu"]}, "unpaired_electrons": {"+2": 1, "+1": 0, "-1": 0}}, "bader_charges": {"method": "Bader's partition of r²SCAN's density in our DFT code, on VASP's structures and spins, in units of e. They are usually much smaller than formal charges.", "doubt": "For this defect, or for many in silicon, our DFT code warned of the partition, or left some electrons in basins without a nucleus. So all these charges may be far off.", "by_the_cell's_charge": {"+2": {"guest": 0.92, "nearest_neighbours": [{"element": "B", "count": 1, "mean_charge": 2.28, "in_the_perfect_crystal": 2.26}, {"element": "N", "count": 4, "mean_charge": -2.17, "in_the_perfect_crystal": -2.26}]}, "+1": {"guest": 0.54, "nearest_neighbours": [{"element": "B", "count": 3, "mean_charge": 2.16, "in_the_perfect_crystal": 2.26}, {"element": "N", "count": 3, "mean_charge": -2.11, "in_the_perfect_crystal": -2.26}]}, "−1": {"guest": 0.52, "nearest_neighbours": [{"element": "B", "count": 1, "mean_charge": 0.66, "in_the_perfect_crystal": 2.26}, {"element": "N", "count": 4, "mean_charge": -2.2, "in_the_perfect_crystal": -2.26}]}}}, "second_code": {"method": "Our DFT code repeated the stable states in r²SCAN as single points on VASP's structures and spins, with its own PAW files and its own energies of the elements. It then searched each for a lower electronic state, with the spin free and the atoms held. The structures, the band edges, any change in a larger supercell and any hydrogen-like estimate are taken from the first calculation, so those aren't checked.", "levels_above_valence_band": {"(+2/+1)": {"VASP_eV": 0.4, "dft_eV": 0.39, "difference_as_percent_of_the_gap": -0.1}, "(+1/−1)": {"VASP_eV": 4.15, "dft_eV": 4.14, "difference_as_percent_of_the_gap": -0.1}}, "formation_energy_from_the_elements_in_mid_gap": {"VASP_eV": 13.63, "dft_eV": 13.43, "difference_as_percent": -1.4}, "search_by_charge": {"+2": "It found no state more than 0.05 eV lower.", "+1": "It found no state more than 0.05 eV lower.", "−1": "It found no state more than 0.05 eV lower."}}, "g0w0": {"method": "Our DFT code ran G₀W₀ from r²SCAN, without spin–orbit coupling, on the host's own cell, with a k-mesh of 6×6×6, and on the defect's closed shells, with the supercell's 128 sites and one k-point. A closed shell's quasiparticle gives the level with the atoms held, and our own code corrects that for the cell's size, taking its charge as a point. VASP's energy of the relaxation that follows is added where an electron leaves, and subtracted where one arrives. A level that takes several electrons at once is the mean of its steps. These levels weren't converged in the cell's size or checked against measurements, and a d or f level can depend strongly on the functional from which G₀W₀ starts.", "host's_gap_eV": 6.64, "levels": {"(+2/+1)": {"r²SCAN's_level_as_percent_of_HSE06's_gap": 7, "G₀W₀'s_level_above_its_valence_band_eV": 0.16, "as_percent_of_its_gap": 2, "steps": [{"from_charge": 1, "to_charge": 2, "G₀W₀'s_level_with_the_atoms_held_eV": -0.38, "r²SCAN's_relaxation_energy_eV": 0.58, "change_in_a_larger_supercell_eV": -0.04}]}, "(+1/−1)": {"r²SCAN's_level_as_percent_of_HSE06's_gap": 72, "G₀W₀'s_level_above_its_valence_band_eV": 4.45, "as_percent_of_its_gap": 67, "steps": [{"from_charge": 1, "to_charge": 0, "G₀W₀'s_level_with_the_atoms_held_eV": 6.16, "r²SCAN's_relaxation_energy_eV": 0.88, "change_in_a_larger_supercell_eV": -0.08}, {"from_charge": -1, "to_charge": 0, "G₀W₀'s_level_with_the_atoms_held_eV": 2.18, "doubt": "Relaxed from its copy nearest the initial structure, the final state lies 0.06 eV higher in this supercell, so the relaxation energy is unsure by at least that difference.", "change_in_a_larger_supercell_eV": -0.23}]}}}}, "HSE06": {"method": {"name": "HSE06 supercell at one k-point, with the atoms relaxed from where r²SCAN left them after a search in PBEsol, and corrected for its size, with r²SCAN's changes of energy in a larger supercell of 280 atoms", "program": "Our DFT code, after the semilocal runs in VASP 6.6.1, with our own scripts for the search, the relaxations and the size correction", "known_error": "As it's run here, against 9 measured levels of interstitials (all in Si or Ge), this method was 0.13 eV off on average, or 12% of the gap (28% at worst), where guessing mid-gap is 26% off. Any that it didn't find in the gap (2) count as at its edge. That missed our pass mark, since it lacked over a fifth of the levels. It gave no value for 1 more. The tests of the method as it's run here weren't blind: the calculation, and our rules for which values count, were refined after results on those cases had been seen, though nothing was fitted to them."}, "values": {"host_band_gap_eV": 5.79, "stable_charges": [2, 1, -1], "transition_levels": [{"charges": "+2/+1", "above_valence_band_eV": 0.33, "below_conduction_band_eV": 5.46}, {"charges": "+1/-1", "above_valence_band_eV": 4.05, "below_conduction_band_eV": 1.74}]}}, "DD-RSH-CAM": {"method": {"name": "DD-RSH-CAM supercell at one k-point, with the atoms relaxed from where r²SCAN left them after a search in PBEsol, and corrected for its size, with r²SCAN's changes of energy in a larger supercell of 280 atoms", "program": "Our DFT code, after the semilocal runs in VASP 6.6.1, with our own scripts for the search, the relaxations and the size correction", "known_error": "As it's run here, against 9 measured levels of interstitials (all in Si or Ge), this method was 0.23 eV off on average, or 20% of the gap (54% at worst), and mostly too high, where guessing mid-gap is 26% off. Any that it didn't find in the gap (2) count as at its edge. That missed our pass mark, since it lacked over a fifth of the levels. It gave no value for 1 more. The tests of the method as it's run here weren't blind: the calculation, and our rules for which values count, were refined after results on those cases had been seen, though nothing was fitted to them."}, "values": {"host_band_gap_eV": 6.54, "stable_charges": [2, 1, -1], "transition_levels": [{"charges": "+2/+1", "above_valence_band_eV": 1.26, "below_conduction_band_eV": 5.28}, {"charges": "+1/-1", "above_valence_band_eV": 4.58, "below_conduction_band_eV": 1.96}]}}}, "formation_energy_from_the_elements_in_mid_gap": {"about": "The guest comes from its element at 0 K, and any atom that it replaces returns to its own, so no compound limits their chemical potentials. The Fermi level is in the middle of HSE06's gap, and each method has its own lowest charge there. The elements have r²SCAN's structures and magnetic orders in each method, but for weak moments and moves worth under 0.05 eV, and any change that r²SCAN found in a larger supercell is added in each. Unless it's noted otherwise, the r²SCAN and rev-vdW-DF2 values are VASP's, shifted by our DFT code's difference from it on single points in r²SCAN. The HSE06 value comes from the same code and supercells as its levels, with no dispersion forces. The rev-vdW-DF2 value comes from single points in VASP on r²SCAN's structures and spins, at each charge within 0.5 eV of the lowest in r²SCAN. HSE06's and rev-vdW-DF2's formation energies haven't been checked against measurements.", "r²SCAN": {"program": "VASP, shifted towards our DFT code", "charge": 1, "energy_eV": 13.43}, "HSE06": {"program": "our DFT code", "charge": 1, "energy_eV": 13.44, "by_charge_with_fermi_level_at_valence_band_top_eV": {"+2": 10.22, "+1": 10.55, "−1": 18.65}}, "rev-vdW-DF2": {"program": "VASP, shifted towards our DFT code", "charge": 1, "energy_eV": 13.45}, "agreement": {"on_the_sign": "they agree", "spread_eV": 0.02, "spread_as_percent_of_the_mean_size": 0}}, "explaining_quantities": {"about": "These are for the first supercell, and the charges that came out stable, except those whose energy is only an estimate. Each functional relaxes from the last one's structure, and stops once it's predicted to gain under 8 meV more (16 in r²SCAN, after its first step), so distances may be a few hundredths of an Å off its own minimum, or still the last one's. One k-point can split bonds that should be equal, by as much as 6% for a soft centre in a narrow gap, and so a splitting of that size doesn't show a real distortion. A guest's move off its site may be false too. Orbitals are Kohn–Sham ones at the supercell's one k-point, which misses the band edges, and count from that functional's own valence-band top with no correction for the cell's charge, so they aren't transition levels. The nearest atoms needn't all be bonded.", "host_band_edges_on_r²SCAN's_structure_with_the_mean_potentials_aligned": {"r²SCAN": {"valence_band_top_eV": 0.0, "conduction_band_bottom_eV": 4.98}, "HSE06": {"valence_band_top_eV": -0.7, "conduction_band_bottom_eV": 5.09}}, "host_static_permittivity_in_r²SCAN_principal_values": [6.9, 6.9, 6.9], "r²SCAN": {"moments_and_shares": "within VASP's atomic spheres", "by_charge": {"+2": {"nearest_atoms_Å": {"N": [1.71, 1.72, 1.95, 1.96], "B": [1.97]}, "largest_move_of_a_host_atom_Å": 1.64, "the_cell's_moment_μB": 1, "moment_on_the_guest_μB": 0.47, "highest_filled_orbital": {"eV": 0.32, "percent_on_the_guest": 36}, "lowest_empty_orbital": {"eV": 1.28, "percent_on_the_guest": 54}}, "+1": {"nearest_atoms_Å": {"B": [1.81, 1.81, 1.82]}, "largest_move_of_a_host_atom_Å": 0.41, "the_cell's_moment_μB": 0, "highest_filled_orbital": {"eV": 0.1, "percent_on_the_guest": 19}, "lowest_empty_orbital": {"eV": 4.98, "percent_on_the_guest": 11}}}}, "HSE06": {"moments_and_shares": "Hirshfeld's and Voronoi's, in our DFT code", "by_charge": {"+2": {"nearest_atoms_Å": {"N": [1.71, 1.71, 1.97, 1.98], "B": [2.03]}, "largest_move_of_a_host_atom_Å": 1.66, "the_cell's_moment_μB": 1, "moment_on_the_guest_μB": 0.55, "highest_filled_orbital": {"eV": 0.1, "percent_on_the_guest": 17}, "lowest_empty_orbital": {"eV": 2.6, "percent_on_the_guest": 51}}, "+1": {"nearest_atoms_Å": {"B": [1.82, 1.82, 1.82]}, "largest_move_of_a_host_atom_Å": 0.41, "the_cell's_moment_μB": 0, "highest_filled_orbital": {"eV": 0.04, "percent_on_the_guest": 12}, "lowest_empty_orbital": {"eV": 5.91, "percent_on_the_guest": 6}}}}, "DD-RSH-CAM": {"moments_and_shares": "Hirshfeld's and Voronoi's, in our DFT code", "by_charge": {"+2": {"nearest_atoms_Å": {"N": [1.71, 1.71, 1.96, 1.97], "B": [2.05]}, "largest_move_of_a_host_atom_Å": 1.68, "the_cell's_moment_μB": 1, "moment_on_the_guest_μB": 0.73, "highest_filled_orbital": {"eV": -0.08, "percent_on_the_guest": 7}, "lowest_empty_orbital": {"eV": 4.81, "percent_on_the_guest": 61}}, "+1": {"nearest_atoms_Å": {"B": [1.82, 1.82, 1.82]}, "largest_move_of_a_host_atom_Å": 0.42, "the_cell's_moment_μB": 0, "highest_filled_orbital": {"eV": 0.01, "percent_on_the_guest": 10}, "lowest_empty_orbital": {"eV": 6.75, "percent_on_the_guest": 5}}}}}, "structure": {"host": {"relaxed_in": "r²SCAN", "relaxed_by": "our DFT code", "cell": {"a": 3.61}, "sites": [["B", "4a", 0, 0, 0], ["N", "4c", 0.25, 0.25, 0.25]], "starting_structure": "a measured one from the Crystallography Open Database"}, "defect_in_r²SCAN": {"supercell_vectors_Å": [[-7.219, 0.0, 7.219], [0.0, 7.219, 7.219], [-7.219, 7.219, 0.0]], "the_16_nearest_atoms_from_the_guest_by_charge_Å": {"+2": [["N", 0.7, 1.11, 1.1], ["N", 0.71, -1.1, -1.11], ["N", -1.37, -0.98, 0.98], ["N", -1.38, 0.99, -0.99], ["B", -1.97, 0.0, -0.01], ["B", 1.5, 0.04, 1.85], ["B", 1.51, -1.85, -0.05], ["B", 1.5, 1.85, 0.03], ["B", 1.5, -0.04, -1.86], ["B", -0.3, -1.83, 1.83], ["B", -0.3, 1.83, -1.84], ["B", -0.31, -1.86, -1.86], ["B", -0.31, 1.86, 1.86], ["N", 2.36, -0.89, 0.89], ["N", 2.36, 0.89, -0.9], ["N", 0.57, -0.89, 2.7]], "+1": [["N", 0.38, 0.64, -1.6], ["N", -1.6, 0.4, 0.62], ["N", 0.63, -1.6, 0.39], ["B", -0.72, -0.34, 1.63], ["B", 1.63, -0.72, -0.34], ["B", -0.35, 1.63, -0.72], ["N", -1.34, -1.34, -1.34], ["B", 1.34, 1.35, 1.34], ["N", 2.29, 0.41, 0.45], ["N", 0.4, 0.46, 2.29], ["N", 0.45, 2.3, 0.4], ["B", -0.42, -2.33, -0.47], ["B", -0.48, -0.41, -2.34], ["B", -2.34, -0.47, -0.42], ["N", -1.41, -1.4, 2.31], ["N", 2.3, -1.4, -1.41]], "-1": [["B", -1.2, 0.27, -1.19], ["N", 0.95, 1.14, 0.96], ["N", 0.89, -1.01, -1.21], ["N", -1.21, -1.0, 0.89], ["N", -0.91, 1.48, -0.91], ["B", 1.69, 0.09, 1.7], ["B", 1.67, -1.77, -0.17], ["B", -0.18, -1.78, 1.67], ["B", 1.71, 1.89, -0.08], ["B", -0.09, 1.89, 1.72], ["B", 1.68, 0.02, -1.96], ["B", -1.96, 0.02, 1.68], ["B", -0.11, -1.81, -1.98], ["B", -1.99, -1.82, -0.1], ["B", -0.06, 2.01, -1.94], ["B", -1.95, 2.01, -0.06]]}}}, "notes": {"on all the methods": ["Charges from +3 to −1 were calculated, in a supercell of 128 atoms whose images lie 10.2 Å apart. There, at one mean-value k-point, away from Γ, VASP relaxed 93 defect structures with PBEsol, and then, with r²SCAN, the best at each charge that the defect held. A relaxation stops, often at its first step in the second functional, once it is predicted to gain under 4 meV more in the first or 8 meV in the second (16 after its first step), and that gain is counted. One that runs out of steps may have up to 50 meV left. The size correction (after Kumagai and Oba) uses a static permittivity of 6.9. Of the structures in PBEsol, 60 began from random places, at charges of +3, +2, +1, 0 and −1. Where PBEsol left other forms near the best there, the lowest few were relaxed in r²SCAN too. Last, five in PBEsol began from the best structure of a nearby charge. That stage, with its finds carried to nearby charges, lowered the first supercell's own state by 0.66 eV at +3, 0.38 eV at +2, 0.12 eV at +1 and 1.39 eV at −1.", "Only its likeliest places and some random ones were calculated, so a lower one may have been missed.", "A guest that takes a host atom's site, and leaves that atom between the others, can count as this defect too, but the search often misses such forms. The values aren't compared with those of the two as separate defects, which may cost less.", "At a charge of +2 and −1 it has in effect taken one B's site in the first supercell, so the atom without a site is the host's.", "At a charge of −1 the larger supercell changed the energy by far more than is usual, so the two cells may have relaxed to different structures, and the energies and levels there are less sure.", "Only the nearest neighbours are listed, so longer bonds may be left out.", "Every value leaves out spin–orbit coupling, which in r²SCAN hardly changes the host's gap.", "The host was relaxed with its symmetry kept. On a coarser k-mesh that both codes took, VASP's gap with the supercell's PAW files differs from our DFT code's in HSE06 by −0.008 eV (−0.1%), and in DD-RSH-CAM by −0.005 eV (−0.1%).", "DD-RSH-CAM's share of exact exchange comes from the electronic permittivity in r²SCAN, and wasn't made self-consistent. Fitted to the screening in the random-phase approximation on r²SCAN's bands, its inverse range is 1.65 Å⁻¹.", "The search can still miss a lower structure. In 91 settled defects of a random sample, twelve further random starting structures at each charge that they held lowered the least energy at some Fermi level by over 0.1 eV in 11, in r²SCAN's first supercell. The median of those falls was 0.4 eV (17% of the gap), and the largest 1.9 eV. Counting unstable charges too, 27 of 424 states fell by over 0.1 eV. This record's values include no such further random structures.", "At a charge of +2 and +1, the stage with random starts replaced the search's earlier state, for a gain of under 0.5 eV. That earlier state didn't go on to any larger supercell or hybrid, where it could be the lower. ", "To scale any error here, 0.1 eV is 1.7% of this crystal's gap in HSE06. The tests and other runs of ours that the methods' notes cite mostly used earlier builds of the programs."], "on r²SCAN": ["Aligned by the mean electrostatic potential, HSE06's valence-band top lies 0.70 eV below r²SCAN's, and its conduction-band bottom 0.11 eV above r²SCAN's, whose gap is 4.98 eV with the supercell's settings. Unless it is said below, a deep level stays put while those edges move, so its depth changes by that edge's shift.", "With r²SCAN, VASP also relaxed the states that are stable or nearly so in a larger supercell, of 280 atoms whose images lie 13.0 Å apart, and corrected them likewise. That changed their energies by −0.13 eV at +3, −0.19 eV at +2, −0.23 eV at +1, −0.31 eV at 0 and −0.54 eV at −1. The results include those changes, while the structures and the relaxation that follows a capture are the first cell's. Any other charge takes the change of the nearest one that was repeated. Counting from the valence-band top, the first cell alone gave (+2/+1) at 0.43 eV; (+1/−1) at 4.30 eV. A still larger cell might move (+1/−1) and the formation energy by up to as much again, either way.", "The level (+1/−1) takes more than one electron at once (negative U), and there the charge 0 lies 0.54 eV higher.", "At a charge of +2 the defect can capture an electron from the conduction-band bottom, which frees 5.39 eV. Its luminescence isn't settled, since in one parabola the forces would account for under half of the relaxation within the cell (as where a bond forms or breaks, or more rarely where one k-point sets the two states' unlike orientations apart in energy). The atoms then move, by 10.8 amu^½ Å in mass-weighted distance. Any error in HSE06's gap passes into these energies.", "Where Cu has a partly filled d or f shell, its levels are less sure, since r²SCAN misplaces such a shell.", "At a charge of +3, where it isn't stable, the last carriers may be the band's own, which only so small a cell holds near the defect. The size correction reaches 3.0 eV in the first supercell, so the energy at a charge of +3 is less sure. The level (+2/+1) lies inside r²SCAN's own valence band, and would leave the gap if it moved with that edge to HSE06's. HSE06 often makes so wide a gap too narrow, by a few tenths of an eV or, in the widest, by over 2 eV, so levels may lie further from one edge or both than is given, and one just inside the true gap may be missed. The edges' error also passes into the formation energies of charged states, and of those with a shallow or localised carrier.", "The chemical potentials rest on energies at 0 K in r²SCAN, by our DFT code, of the elements, the host and any competing phases, each relaxed within its symmetry and searched for lower magnetic states in small cells. Those phases were picked from lists of known and predicted crystals by earlier calculations and learned potentials' estimates, so one may have been missed. Unmeasured cells that seem to be only the host with a little of the guest weren't counted."], "on HSE06": ["Our DFT code then relaxed the perfect cell and five of the defect's structures in HSE06, on the same lattice. The perfect cell's atoms hardly moved. The valence-band top is the perfect cell's highest level, moved by HSE06's step from its k-point to the true top, and the gap of 5.8 eV is HSE06's by our DFT code.", "At each structure's end our DFT code searched for a lower electronic state, with the net spin free. The atoms were held in that search, so it can miss a state that is lower only once they have moved. For the states that count it found none more than 0.03 eV lower.", "With r²SCAN, VASP also relaxed the states that are stable or nearly so in a larger supercell, of 280 atoms whose images lie 13.0 Å apart, and corrected them likewise. That changed their energies by −0.13 eV at +3, −0.19 eV at +2, −0.23 eV at +1, −0.31 eV at 0 and −0.54 eV at −1. HSE06 wasn't run in that cell, and its energies at those charges are given the same changes. A still larger cell might move a level by up to as much again, either way. Any other charge takes the change of the nearest one that was repeated.", "As the Fermi level rises through the gap, the defect's charge goes from +2 to +1, then −1. (+2/+1) lies 0.33 eV above the valence-band top and 5.46 eV below the conduction-band bottom. (+1/−1) lies 4.05 eV above the valence-band top and 1.74 eV below the conduction-band bottom. It takes more than one electron at once (negative U), and there the charge 0 lies 0.61 eV higher.", "Counting from the valence-band top, the study from r²SCAN's energies, in the same gap, has (+2/+1) at 0.40 eV; (+1/−1) at 4.15 eV.", "The defect's own relaxation in HSE06 gained 0.03 eV at +3, 0.02 eV at +2, 0.01 eV at +1, 0.01 eV at 0 and 0.01 eV at −1.", "At a charge of +2 the defect can capture an electron from the conduction-band bottom, which frees 5.46 eV. Its luminescence isn't settled, since in one parabola the forces would account for under half of the relaxation within the cell (as where a bond forms or breaks, or more rarely where one k-point sets the two states' unlike orientations apart in energy). The atoms then move, by 10.6 amu^½ Å in mass-weighted distance. Any error in HSE06's gap passes into these energies.", "Where Cu has a partly filled d or f shell, its levels are less sure, since its starting structures and spins come from semilocal functionals, and a hybrid too can misplace such a shell.", "HSE06 often makes so wide a gap too narrow, by a few tenths of an eV or, in the widest, by over 2 eV, so levels may lie further from one edge or both than is given, and one just inside the true gap may be missed."], "on DD-RSH-CAM": ["Our DFT code then relaxed the perfect cell and five of the defect's structures in DD-RSH-CAM, on the same lattice. The perfect cell's atoms hardly moved. The valence-band top is the perfect cell's highest level, moved by DD-RSH-CAM's step from its k-point to the true top, and the gap of 6.5 eV is DD-RSH-CAM's by our DFT code. DD-RSH-CAM's share of exact exchange falls from 100% at short range to 22% at long range, which is the inverse of the crystal's electronic permittivity, and is half way between at 0.3 Å.", "At each structure's end our DFT code searched for a lower electronic state, with the net spin free. The atoms were held in that search, so it can miss a state that is lower only once they have moved. At a charge of +3 the state that counts is that search's, with opposed moments and no net spin, and lies 0.19 eV below the state with no net spin from which the search began, which is part of its gain on relaxing.", "With r²SCAN, VASP also relaxed the states that are stable or nearly so in a larger supercell, of 280 atoms whose images lie 13.0 Å apart, and corrected them likewise. That changed their energies by −0.13 eV at +3, −0.19 eV at +2, −0.23 eV at +1, −0.31 eV at 0 and −0.54 eV at −1. DD-RSH-CAM wasn't run in that cell, and its energies at those charges are given the same changes. A still larger cell might move a level by up to as much again, either way. Any other charge takes the change of the nearest one that was repeated.", "It takes more than one electron at once (negative U), and there the charge 0 lies 0.57 eV higher.", "Counting from the valence-band top, the study from r²SCAN's energies, in HSE06's gap of 5.8 eV, has (+2/+1) at 0.40 eV; (+1/−1) at 4.15 eV. That puts (+2/+1) 5.39 eV and (+1/−1) 1.64 eV below HSE06's conduction-band bottom.", "The defect's own relaxation in DD-RSH-CAM gained 0.27 eV at +3, 0.07 eV at +2, 0.01 eV at +1, 0.01 eV at 0 and 0.02 eV at −1.", "At a charge of +2 the defect can capture an electron from the conduction-band bottom, which frees 5.28 eV. Its luminescence isn't settled, since in one parabola the forces would account for under half of the relaxation within the cell (as where a bond forms or breaks, or more rarely where one k-point sets the two states' unlike orientations apart in energy). The atoms then move, by 10.6 amu^½ Å in mass-weighted distance. Any error in DD-RSH-CAM's gap passes into these energies.", "Where Cu has a partly filled d or f shell, its levels are less sure, since its starting structures and spins come from semilocal functionals, and a hybrid too can misplace such a shell."]}, "run_times": ["HSE06 single point, with a search for lower states, in our DFT code, 2 runs (128 to 129 atoms): 215 to 525 s each on 8 vCPUs (AMD EPYC, Intel Xeon).", "HSE06 relaxation, with a search for lower states, in our DFT code, 7 runs (128 to 129 atoms): 81 to 1,510 s each on 8 vCPUs (AMD EPYC, Intel Xeon).", "HSE06 band edges of the host in our DFT code (2 atoms): 5 s on 16 vCPUs (AMD EPYC).", "DD-RSH-CAM single point, with a search for lower states, in our DFT code, 2 runs (128 to 129 atoms): 271 to 863 s each on 8 vCPUs (AMD EPYC, Intel Xeon).", "DD-RSH-CAM relaxation, with a search for lower states, in our DFT code, 7 runs (128 to 129 atoms): 178 to 2,580 s each on 8 vCPUs (AMD EPYC, Intel Xeon).", "DD-RSH-CAM band edges of the host in our DFT code (2 atoms): 8 s on 16 vCPUs (AMD EPYC).", "HSE06 single point of a reference in our DFT code (1 atoms): 15 s on 8 vCPUs (AMD EPYC).", "r²SCAN single point, with a search for lower states, in our DFT code, 4 runs (128 to 129 atoms): 38 to 151 s each on 8 vCPUs (AMD EPYC, Intel Xeon).", "r²SCAN single point of a reference in our DFT code (1 atoms): 4 s on 8 vCPUs (AMD EPYC).", "G₀W₀ of the host in our DFT code (2 atoms): 7 s on 16 vCPUs (AMD EPYC).", "G₀W₀ of a doped supercell in our DFT code, 2 runs (129 atoms): 144 s each on 16 vCPUs (Intel Xeon)."]}